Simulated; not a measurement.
{"property": "core-level binding energies and their shifts (XPS)", "surface": "bare RuAl(110)", "species": "CCTBA (dicobalt hexacarbonyl tert-butylacetylene), adsorbed whole. 3 of its C are each bonded to 1 Ru of the surface; 2 of its C are each bonded to 1 Al and 2 Ru of the surface; 1 of its Co is bonded to 1 Al and 1 Ru of the surface; 1 of its Co is bonded to 2 Al of the surface; 2 of its O are each bonded to 1 Ru of the surface; 1 of its C is bonded to 1 Al of the surface; 1 of its H is bonded to 1 Ru of the surface. Within the adsorbate 2 Co–C bonds opened.", "structure_from": "r²SCAN+rVV10 in our DFT code relaxed it, after a search with a learned potential. It's the lowest structure found in which the adsorbate stays whole, but the search also met a lower product of a reaction. In that functional it lies at -6.48 eV from the clean slab and the free adsorbate.", "series": ["Core levels after adsorption of CCTBA on bare silicides and aluminides, changing the compound"], "slab": "The slab was cut from the bulk crystal, with 4 atomic layers. The lowest 2 are held at the bulk's places. Here its cell has 32 Ru, 32 Al, 12 C, 2 Co, 6 O and 10 H in all, on 1.00 nm², which makes 1.00 of the added species per nm².", "definition": "A binding energy is the energy that takes one electron out of that atom's core shell, with the other electrons relaxed and the nuclei held, as in the main line of an X-ray photoelectron spectrum (XPS). It counts from the Fermi level. For a shift from a gas, the clean face's work function is added. A shift is this line less the other, so that a positive one is a higher binding energy. Its initial-state part is the change in the depth of the shell's Kohn–Sham level without a hole, and its final-state part is the rest, which is negative where the hole is better screened. Satellites, multiplets and vibrations are left out.", "method": "Plane-wave PAW DFT in VASP 6.6.1, in r²SCAN, RPBE and PBEsol, all on that one structure, with a cutoff of 450 eV, real-space projectors, Gaussian smearing of 0.15 eV, a Γ-centred 3×3 mesh, and the Coulomb kernel cut off across the vacuum. The PAW files are Ru, Al_GW, C, Co, O and H. Each energy is the difference of two self-consistent total energies, with and without the hole (ΔSCF). The hole is spherical and has no spin, and the rest of the core is frozen. The runs have no spin. The electron goes to the Fermi level. Our own classical correction, for a charge and its mirror image with the calculated dipole, takes out the repulsion of the hole's periodic images. Charges are Bader's, from critic2, and count the hole's own. They're only a rough guide to a shift, since a hole makes its atom's basin swell, and the border between two atoms of one element moves easily. So a species' gain of Bader electrons overstates what the hole draws from the slab, most of all where its atom is bonded to the surface. A bond here is a distance within about 0.4 Å of the sum of two covalent radii.", "scale": "The calculation gives only differences, so each functional is made to match one measured line of each element, which no shift depends on: Co 2p3/2 at 778.06 eV from the Fermi level in CoTe₂ (as given by Shelke et al., 2025); O 1s at 539.9 eV in H2O gas (as given by Ozaki et al., 2016); C 1s at 290.84 eV in CH4 gas (as given by Wang and Chong, 2025); Al 2p3/2 at 72.7 eV from the Fermi level in aluminium (as given by Preobrajenski et al., 2021); Ru 3d5/2 at 280 eV from the Fermi level in ruthenium (as given by the X-Ray Data Booklet).", "known_errors": "Our lab check was on faces of metals, clean and with atoms or small molecules. r²SCAN missed 19 measured shifts of the substrate's own top atoms by 0.07 eV on average, or 20% of their mean size (RPBE by 0.06 eV and PBEsol by 0.06 eV), and by 0.1 at most, and had the right sign in 15 of the 15 of 0.2 eV or more. It missed 34 binding energies by 0.20 eV on average, or 0.05% (RPBE by 0.26 eV and PBEsol by 0.27 eV), and by 0.7 at most. In a change of those from one species or surface to another it missed by 0.29 eV, or 23% of the changes' mean size. That met our own marks. It had no case like this one, with such a species on this sort of substrate, so these values' errors may be larger. A transition metal's own line in a compound is less sure: r²SCAN missed 6 measured shifts of Ti, Cr, Fe and Co between gases by 0.45 eV on average, or 18% (HSE06 by 0.30 eV). The scale of Co, Al and Ru is set in a metallic crystal, and carries over to other materials less well. On such scales r²SCAN's binding energies of gases were off from measurements by -0.1 to +0.1 eV for Sn, -1.2 to -0.3 eV for Ti, -1.1 to -0.3 eV for Cr, +0.3 to +0.4 eV for Fe and +0.2 to +0.9 eV for Co (at most 0.3%), and no other element was tested. A distance between such a line and another element's has that error too, and shifts between like compounds should be surer. On the molecules by which we chose the PAW files, r²SCAN's shifts differed on average from those of all-electron PySCF, whose whole core relaxes, by 0.04 eV for Co (5%; 2 molecules; 0.17 eV in the final-state part alone), 0.03 eV for O (2%; 8 molecules; 0.05 eV in the final-state part alone), 0.05 eV for C (1%; 10 molecules; 0.03 eV in the final-state part alone), 0.15 eV for Al (6%; 6 molecules; 0.09 eV in the final-state part alone) and 0.34 eV for Ru (5%; 3 molecules; 0.07 eV in the final-state part alone). In tests on Al, Cu or Ru, a line moved by 0.02 eV on average and 0.07 at most with the holes twice as far apart, at the same coverage (6 holes, in PBEsol); by 0.01 eV on average and 0.02 at most with a finer k-mesh (6 holes, in PBEsol); by 0.04 eV on average and 0.14 at most with a cutoff of 600 eV and exact projectors (6 holes, in r²SCAN). At the top of a tall species the holes' distance moved one by 0.11 eV. No thicker slab of a metal was tested. No shift of a surface species from a free molecule was checked against measurements, and such a one also has the error of the face's vacuum level. The lines are for this coverage, and include the field of the species in the other cells. In three PBEsol tests outside metals, a quarter of the coverage moved a line by 0.14 to 0.37 eV, or 14 to 27% of the species' change to the vacuum level. A line also depends on its structure: bonds 0.02 Å shorter moved one molecule's Hf 4f by 0.22 eV.", "doubts_on_the_structure": ["It counts as whole, but has 2 Co–C bonds stretched by over 18%, and so has gone part of the way to a reaction."], "not_calculated": "The lines of 6 further sorts of atom in or beside the species.", "substrate": {"about": "Its own lines are of a hole in a supercell of 128 atoms of the bulk crystal, at the slab's calculated lattice. The scales' crystals have lattices of their own, so even a pure metal's line can differ a little from the one that sets its scale.", "binding_energy_eV": {"Ru 3d5/2": {"r²SCAN": 278.67, "RPBE": 278.71, "PBEsol": 278.68}, "Al 2p3/2": {"r²SCAN": 71.62, "RPBE": 71.71, "PBEsol": 71.67}}, "clean_face's_work_function_eV": {"r²SCAN": 4.75, "RPBE": 4.58, "PBEsol": 4.8}, "work_function_with_the_species_in_r²SCAN_eV": 5.18}, "lines": [{"line": "Co 2p3/2", "atom": "Co1", "which_is": "Co in CCTBA, bonded to 4 C and Co, and to 2 Al of the surface", "atoms_like_it_with_itself": 1, "bond_lengths_ang": {"C": [1.75, 1.91, 1.96, 2.22], "Co": [2.6], "surface Al": [2.51, 2.62]}, "height_over_the_clean_face's_outermost_heavy_atom_ang": 2.0, "binding_energy_eV": {"r²SCAN": 778.84, "RPBE": 778.9, "PBEsol": 778.94}, "shifts": [{"from": "free CCTBA's Co bonded to 5 C and Co", "eV": {"r²SCAN": -3.3, "RPBE": -3.28, "PBEsol": -3.15}, "initial-state_part_in_r²SCAN_eV": -0.99, "final-state_part_in_r²SCAN_eV": -2.31}], "in_r²SCAN": {"bader_charge_without_and_with_the_hole_e": [0.3, 0.24], "species'_gain_of_bader_electrons_with_the_hole": 0.94, "correction_for_the_hole's_images_already_included_eV": 0.0}}, {"line": "O 1s", "atom": "O2", "which_is": "O in CCTBA, bonded to C, and to Ru of the surface", "atoms_like_it_with_itself": 2, "bond_lengths_ang": {"C": [1.23], "surface Ru": [2.26]}, "height_over_the_clean_face's_outermost_heavy_atom_ang": 2.3, "binding_energy_eV": {"r²SCAN": 530.78, "RPBE": 530.81, "PBEsol": 530.97}, "shifts": [{"from": "free CCTBA's O bonded to C", "eV": {"r²SCAN": -3.99, "RPBE": -3.92, "PBEsol": -3.78}, "initial-state_part_in_r²SCAN_eV": -1.03, "final-state_part_in_r²SCAN_eV": -2.96}], "in_r²SCAN": {"bader_charge_without_and_with_the_hole_e": [-1.13, -0.76], "species'_gain_of_bader_electrons_with_the_hole": 0.92, "range_of_the_like_atoms'_initial-state_shifts_from_this_one_eV": [0.0, 0.05], "correction_for_the_hole's_images_already_included_eV": 0.0}}, {"line": "C 1s", "atom": "C3", "which_is": "C in CCTBA, bonded to O and Co, and to 2 Ru and Al of the surface", "atoms_like_it_with_itself": 2, "bond_lengths_ang": {"O": [1.23], "Co": [1.91], "surface Ru": [2.01, 2.28], "surface Al": [2.37]}, "height_over_the_clean_face's_outermost_heavy_atom_ang": 1.6, "binding_energy_eV": {"r²SCAN": 285.35, "RPBE": 285.34, "PBEsol": 285.55}, "shifts": [{"from": "free CCTBA's C bonded to O and Co (the mean of 6 such atoms, at 293.23 eV in r²SCAN, which lie from 293.15 to 293.38)", "eV": {"r²SCAN": -3.14, "RPBE": -2.97, "PBEsol": -2.89}, "initial-state_part_in_r²SCAN_eV": -0.14, "final-state_part_in_r²SCAN_eV": -3.0}], "in_r²SCAN": {"bader_charge_without_and_with_the_hole_e": [0.41, -0.27], "species'_gain_of_bader_electrons_with_the_hole": 1.08, "range_of_the_like_atoms'_initial-state_shifts_from_this_one_eV": [0.0, 0.11], "correction_for_the_hole's_images_already_included_eV": 0.0}}, {"line": "Co 2p3/2", "atom": "Co4", "which_is": "Co in CCTBA, bonded to 4 C and Co, and to Ru and Al of the surface", "atoms_like_it_with_itself": 1, "bond_lengths_ang": {"C": [1.74, 1.86, 1.9, 2.19], "Co": [2.6], "surface Ru": [2.53], "surface Al": [2.56]}, "height_over_the_clean_face's_outermost_heavy_atom_ang": 2.2, "binding_energy_eV": {"r²SCAN": 778.61, "RPBE": 778.69, "PBEsol": 778.72}, "shifts": [{"from": "free CCTBA's Co bonded to 5 C and Co", "eV": {"r²SCAN": -3.49, "RPBE": -3.45, "PBEsol": -3.32}, "initial-state_part_in_r²SCAN_eV": -1.17, "final-state_part_in_r²SCAN_eV": -2.32}], "in_r²SCAN": {"bader_charge_without_and_with_the_hole_e": [0.38, 0.28], "species'_gain_of_bader_electrons_with_the_hole": 0.94, "correction_for_the_hole's_images_already_included_eV": 0.0}}, {"line": "C 1s", "atom": "C5", "which_is": "C in CCTBA, bonded to O and Co, and to Ru of the surface", "atoms_like_it_with_itself": 2, "bond_lengths_ang": {"O": [1.2], "Co": [1.9], "surface Ru": [1.98]}, "height_over_the_clean_face's_outermost_heavy_atom_ang": 1.8, "binding_energy_eV": {"r²SCAN": 285.22, "RPBE": 285.18, "PBEsol": 285.39}, "shifts": [{"from": "free CCTBA's C bonded to O and Co (the mean of 6 such atoms, at 293.23 eV in r²SCAN, which lie from 293.15 to 293.38)", "eV": {"r²SCAN": -3.27, "RPBE": -3.14, "PBEsol": -3.05}, "initial-state_part_in_r²SCAN_eV": -0.35, "final-state_part_in_r²SCAN_eV": -2.92}], "in_r²SCAN": {"bader_charge_without_and_with_the_hole_e": [0.65, -0.04], "species'_gain_of_bader_electrons_with_the_hole": 1.06, "correction_for_the_hole's_images_already_included_eV": 0.0}}, {"line": "C 1s", "atom": "C6", "which_is": "C in CCTBA, bonded to H, C and 2 Co, and to Al of the surface", "atoms_like_it_with_itself": 1, "bond_lengths_ang": {"H": [1.13], "C": [1.4], "Co": [2.19, 2.22], "surface Al": [2.17]}, "height_over_the_clean_face's_outermost_heavy_atom_ang": 1.9, "binding_energy_eV": {"r²SCAN": 283.9, "RPBE": 283.97, "PBEsol": 284.16}, "shifts": [{"from": "free CCTBA's C bonded to H, C and 2 Co", "eV": {"r²SCAN": -1.54, "RPBE": -1.54, "PBEsol": -1.42}, "initial-state_part_in_r²SCAN_eV": 0.74, "final-state_part_in_r²SCAN_eV": -2.28}], "in_r²SCAN": {"bader_charge_without_and_with_the_hole_e": [-0.7, -1.37], "species'_gain_of_bader_electrons_with_the_hole": 0.92, "correction_for_the_hole's_images_already_included_eV": 0.0}}, {"line": "C 1s", "atom": "C7", "which_is": "C in CCTBA, bonded to 2 C, and to Ru of the surface", "atoms_like_it_with_itself": 1, "bond_lengths_ang": {"C": [1.4, 1.51], "surface Ru": [1.93]}, "height_over_the_clean_face's_outermost_heavy_atom_ang": 2.0, "binding_energy_eV": {"r²SCAN": 283.74, "RPBE": 283.75, "PBEsol": 283.95}, "shifts": [{"from": "free CCTBA's C bonded to 2 C and 2 Co", "eV": {"r²SCAN": -1.84, "RPBE": -1.91, "PBEsol": -1.81}, "initial-state_part_in_r²SCAN_eV": 0.79, "final-state_part_in_r²SCAN_eV": -2.63}], "in_r²SCAN": {"bader_charge_without_and_with_the_hole_e": [-0.24, -1.09], "species'_gain_of_bader_electrons_with_the_hole": 1.1, "correction_for_the_hole's_images_already_included_eV": 0.0}}, {"line": "O 1s", "atom": "O8", "which_is": "O in CCTBA, bonded to C", "atoms_like_it_with_itself": 2, "bond_lengths_ang": {"C": [1.18]}, "height_over_the_clean_face's_outermost_heavy_atom_ang": 2.8, "binding_energy_eV": {"r²SCAN": 530.74, "RPBE": 530.76, "PBEsol": 530.91}, "shifts": [{"from": "free CCTBA's O bonded to C", "eV": {"r²SCAN": -4.03, "RPBE": -3.97, "PBEsol": -3.84}, "initial-state_part_in_r²SCAN_eV": -1.33, "final-state_part_in_r²SCAN_eV": -2.7}], "in_r²SCAN": {"bader_charge_without_and_with_the_hole_e": [-1.17, -0.76], "species'_gain_of_bader_electrons_with_the_hole": 0.93, "range_of_the_like_atoms'_initial-state_shifts_from_this_one_eV": [0.0, 0.25], "correction_for_the_hole's_images_already_included_eV": 0.0}}, {"line": "O 1s", "atom": "O9", "which_is": "O in CCTBA, bonded to C", "atoms_like_it_with_itself": 2, "bond_lengths_ang": {"C": [1.15]}, "height_over_the_clean_face's_outermost_heavy_atom_ang": 5.0, "doubt": "The hole draws much of an electron from the slab, although it lies over 4 Å above the surface. That state may be weak in a spectrum, whose main line would then lie higher.", "binding_energy_eV": {"r²SCAN": 532.19, "RPBE": 532.15, "PBEsol": 532.25}, "shifts": [{"from": "free CCTBA's O bonded to C", "eV": {"r²SCAN": -2.58, "RPBE": -2.58, "PBEsol": -2.49}, "initial-state_part_in_r²SCAN_eV": -0.57, "final-state_part_in_r²SCAN_eV": -2.01}], "in_r²SCAN": {"bader_charge_without_and_with_the_hole_e": [-1.15, -0.72], "species'_gain_of_bader_electrons_with_the_hole": 0.95, "range_of_the_like_atoms'_initial-state_shifts_from_this_one_eV": [0.0, 0.42], "correction_for_the_hole's_images_already_included_eV": -0.04}}, {"line": "Al 2p3/2", "atom": "Al10", "which_is": "surface Al bonded to 6 Ru and 4 Al, and to 2 C and Co of the species", "atoms_like_it_with_itself": 1, "bond_lengths_ang": {"Ru": [2.45, 2.46, 2.53, 2.54, 2.59, 2.71], "Al": [2.84, 2.88, 2.93, 3.01], "species C": [2.26, 2.37], "species Co": [2.51]}, "height_over_the_clean_face's_outermost_heavy_atom_ang": -0.2, "binding_energy_eV": {"r²SCAN": 72.25, "RPBE": 72.31, "PBEsol": 72.27}, "shifts": [{"from": "the substrate's own line", "eV": {"r²SCAN": 0.63, "RPBE": 0.6, "PBEsol": 0.6}, "initial-state_part_in_r²SCAN_eV": 0.67, "final-state_part_in_r²SCAN_eV": -0.04}], "in_r²SCAN": {"bader_charge_without_and_with_the_hole_e": [2.04, 0.73], "correction_for_the_hole's_images_already_included_eV": 0.0}}, {"line": "Ru 3d5/2", "atom": "Ru11", "which_is": "surface Ru bonded to 6 Al and 4 Ru, and to C and Co of the species", "atoms_like_it_with_itself": 1, "bond_lengths_ang": {"Al": [2.51, 2.58, 2.59, 2.61, 2.64, 2.65], "Ru": [2.9, 2.97, 3.01, 3.03], "species C": [1.98], "species Co": [2.53]}, "height_over_the_clean_face's_outermost_heavy_atom_ang": 0.0, "binding_energy_eV": {"r²SCAN": 278.96, "RPBE": 279.0, "PBEsol": 278.96}, "shifts": [{"from": "the substrate's own line", "eV": {"r²SCAN": 0.3, "RPBE": 0.29, "PBEsol": 0.28}, "initial-state_part_in_r²SCAN_eV": 0.26, "final-state_part_in_r²SCAN_eV": 0.04}], "in_r²SCAN": {"bader_charge_without_and_with_the_hole_e": [-1.53, -1.45], "correction_for_the_hole's_images_already_included_eV": 0.0}}, {"line": "Ru 3d5/2", "atom": "Ru12", "which_is": "surface Ru bonded to H, 6 Al and 4 Ru", "atoms_like_it_with_itself": 1, "bond_lengths_ang": {"H": [1.98], "Al": [2.52, 2.56, 2.57, 2.57, 2.58, 2.59], "Ru": [2.98, 3.03, 3.04, 3.05]}, "height_over_the_clean_face's_outermost_heavy_atom_ang": 0.0, "binding_energy_eV": {"r²SCAN": 278.58, "RPBE": 278.61, "PBEsol": 278.6}, "shifts": [{"from": "the substrate's own line", "eV": {"r²SCAN": -0.08, "RPBE": -0.1, "PBEsol": -0.08}, "initial-state_part_in_r²SCAN_eV": -0.06, "final-state_part_in_r²SCAN_eV": -0.02}], "in_r²SCAN": {"bader_charge_without_and_with_the_hole_e": [-1.76, -1.59], "correction_for_the_hole's_images_already_included_eV": 0.0}}, {"line": "Al 2p3/2", "atom": "Al13", "which_is": "surface Al bonded to 6 Ru and 3 Al, and to C and 2 Co of the species", "atoms_like_it_with_itself": 1, "bond_lengths_ang": {"Ru": [2.53, 2.53, 2.55, 2.57, 2.61, 2.68], "Al": [2.93, 2.95, 3.01], "species C": [2.17], "species Co": [2.56, 2.62]}, "height_over_the_clean_face's_outermost_heavy_atom_ang": 0.0, "binding_energy_eV": {"r²SCAN": 72.11, "RPBE": 72.18, "PBEsol": 72.15}, "shifts": [{"from": "the substrate's own line", "eV": {"r²SCAN": 0.49, "RPBE": 0.48, "PBEsol": 0.48}, "initial-state_part_in_r²SCAN_eV": 0.46, "final-state_part_in_r²SCAN_eV": 0.03}], "in_r²SCAN": {"bader_charge_without_and_with_the_hole_e": [2.04, 0.65], "correction_for_the_hole's_images_already_included_eV": 0.0}}], "agreement_of_the_functionals": {"shifts_whose_sign_they_agree_on": 12, "shifts_whose_sign_they_disagree_on": 0, "other_shifts_within_0.1_eV_of_zero_in_one_or_more": 1, "their_mean_span": "0.12 eV, or 6% of the shifts' mean size"}, "clean_face's_top_atoms'_binding_energies_in_r²SCAN_eV": ["Ru bonded to 6 Al and 4 Ru, 0.0 Å deep: 278.53", "Al bonded to 6 Ru and 4 Al, 0.0 Å deep: 71.71", "Al bonded to 8 Ru and 6 Al, 2.1 Å deep: 71.68", "Ru bonded to 8 Al and 6 Ru, 2.1 Å deep: 278.81"], "structure": {"about": "In Å, with z along the outward normal. The atoms with lines are numbered, and the rest of the species and the slab's nearest atoms follow.", "cell_ang": [[11.907, 0.0, 0.0], [-5.954, 8.42, 0.0], [0.0, 0.0, 22.0]], "atoms": ["Co1 0.00 0.00 0.00", "O2 -2.12 -1.96 0.29", "C3 -1.14 1.48 -0.40", "Co4 2.15 -1.45 0.19", "C5 3.96 -1.91 -0.14", "C6 2.09 0.72 -0.09", "C7 3.31 1.40 0.02", "O8 0.84 -3.87 0.87", "O9 2.16 -1.72 3.06", "Al10 -1.32 -0.11 -2.13", "Ru11 3.23 -2.31 -1.94", "Ru12 6.11 1.90 -1.93", "Al13 1.68 -0.21 -2.00", "C 3.83 3.25 1.54", "C 4.20 1.80 1.17", "C 5.68 1.71 0.78", "C 3.98 0.91 2.40", "C -0.46 -0.10 1.69", "O -0.81 -0.16 2.77", "C -1.17 -1.53 -0.37", "O -2.12 1.94 0.20", "O 5.03 -1.97 0.41", "C 2.17 -1.55 1.93", "C 1.08 -2.97 0.13", "H 4.43 3.56 2.40", "H 2.78 3.33 1.80", "H 4.03 3.94 0.72", "H 5.91 2.45 -0.04", "H 6.32 2.06 1.58", "H 5.97 0.69 0.53", "H 2.94 0.93 2.72", "H 4.28 -0.12 2.20", "H 4.59 1.29 3.22", "H 1.35 1.19 0.63", "Ru 3.07 1.95 -1.82", "Ru 0.16 1.99 -1.85", "Ru 0.24 -2.28 -1.63", "Ru -2.76 1.97 -1.92", "Ru -2.67 -2.24 -1.88", "Ru -2.79 -0.14 -4.10", "Ru 0.21 -0.15 -4.06", "Al 4.69 -4.35 -2.06", "Al 4.63 -0.14 -2.10", "Ru 3.14 -0.16 -4.07", "Al 4.66 4.00 -2.00", "Al 4.65 1.96 -4.04", "Al 7.61 3.99 -2.02", "Al 4.68 -2.26 -4.07", "Ru 6.12 -2.22 -1.91", "Al 7.65 -0.17 -2.02", "Al 7.62 1.95 -4.04", "Al 1.66 -2.28 -4.08", "Al -1.29 1.97 -4.05", "Al -1.29 -2.26 -4.05", "Ru 3.16 -4.37 -4.07", "Ru 6.15 -0.15 -4.10", "Ru 6.13 4.07 -4.05", "Al 1.67 1.97 -4.11"]}, "run_times": ["the ground state of a slab in VASP, in PBEsol and then RPBE and then r²SCAN (94 atoms): 1,550 s on 16 vCPUs (Intel Xeon).", "a core hole of a slab in VASP, in PBEsol and then RPBE and then r²SCAN, 13 runs (94 atoms): 986 to 2,370 s each on 16 vCPUs (AMD EPYC, Intel Xeon)."]}